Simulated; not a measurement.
{"formula": "NbBr5", "space_group": "P-1", "property": "an insulator's quasiparticle gap, as photoemission measures it", "method": {"name": "G₀W₀, starting from the crystal as relaxed in r²SCAN+rVV10", "program": "dft", "settings": {"start": "PBE"}, "as_run": ["G₀W₀ from PBE, by the DFT code, on the structure that r²SCAN+rVV10 relaxed in the DFT code, with the screening's full dependence on frequency and without spin–orbit coupling or phonons."], "by_quantity": ["band gap, least direct gap: G₀W₀ from PBE"], "in_general": "One step of many-body perturbation theory corrects a starting functional's band edges for screened exchange and correlation. Excitons, phonons and spin–orbit coupling, which usually lower absorption edges, are left out. Started from r²SCAN it averaged 0.1 eV above 24 simple solids' measured gaps, and started from HSE06 0.3, scattering by 0.2. From r²SCAN, shallow filled d levels left gaps too narrow, by 1.4 eV in CuCl and 0.5 in ZnO, probably partly because our basis is incomplete. The DFT code calculates the quasiparticle levels. Our own scripts extrapolate them in plane waves and k-points, interpolate the corrections onto the crystal's denser bands, and for heavy atoms may estimate spin–orbit coupling from its effect in r²SCAN.", "caveats": ["One step of GW depends on its start. From PBE it usually leaves gaps too narrow, most with shallow filled d levels, or where it more than doubles PBE's gap."]}, "notes": ["G₀W₀ from PBE, by the DFT code, on the structure that r²SCAN+rVV10 relaxed in the DFT code, with the screening's full dependence on frequency and without spin–orbit coupling or phonons."], "caution": "Some of these results are doubtful; see the notes after them.", "structure": {"cell": {"a": 6.485, "b": 7.067, "c": 9.614, "alpha": 108.93, "beta": 90.89, "gamma": 116.15}, "sites": [["Nb", "2i", 0.1073, 0.2225, 0.2236], ["Br", "2i", 0.0763, 0.8139, 0.5621], ["Br", "2i", 0.1236, 0.6156, 0.8516], ["Br", "2i", 0.2479, 0.1873, 0.9547], ["Br", "2i", 0.3105, 0.0051, 0.2484], ["Br", "2i", 0.4559, 0.5861, 0.3348]], "relaxed_in": "r²SCAN+rVV10", "starting_structure": "a measured one from the Crystallography Open Database"}, "values": {"band_gap_by_G₀W₀_from_PBE_in_eV": 2.99, "least_direct_gap_by_G₀W₀_from_PBE_in_eV": 3.06, "excess_of_the_least_direct_gap_over_the_band_gap_by_G₀W₀_from_PBE_in_eV": 0.07}, "notes_on_the_results": {"notes": ["Band gap by G₀W₀: 2.99 eV, indirect, from a point near k = (0.13, −0.09, 0) to a point near k = (0.29, 0.17, −0.33). The least direct gap is 3.06 eV, at a point near k = (0.14, −0.09, 0.03). Here k is in the reciprocal axes of the conventional cell.", "In PBE, G₀W₀'s two edge states lie 1.52 eV apart. With bare exact exchange in place of PBE's exchange and correlation they would lie 10.0 eV apart, so screening takes back 7.0 eV. The quasiparticles' weights Z are 0.71 at the top and 0.71 at the bottom.", "Convergence: 18 k-points, with the screening and the empty bands cut off at 100 eV, give an unconverged 2.95 eV. Extrapolating the mesh, from 8 and 18 points, changes that by +0.01 eV. Extrapolating the basis, by runs with harder PAW files and cutoffs of up to 260 eV on a coarser mesh, and by a remainder that is fitted to higher cutoffs in small cells, changes it by +0.03 eV. An edge lies between the mesh's points, where the correction is interpolated. The numerical error is about ±0.06 eV, mostly from the basis.", "Spin–orbit coupling narrows r²SCAN's gap by 0.10 eV."], "on_the_method": {"caveats": ["An edge lies between the mesh's points, where the correction is interpolated. The numerical error is about ±0.06 eV, mostly from the basis."], "uncertainty_of_the_calculation": {"band gap": "0.06 eV"}}}, "run_times": {"this_calculation": ["G₀W₀@PBE quasiparticle energies with their ground state, 3 runs (12 atoms): from 2.3 min (4 k-points, 883 bands, 100 eV screening cutoff) to 4.8 min (4 k-points, 996 bands, 105 eV screening cutoff) on 4 vCPUs (AMD EPYC), summing to 12 min.", "G₀W₀@PBE quasiparticle energies with their ground state, 2 runs (12 atoms): 4.8 min (4 k-points, 1,867 bands, 165 eV screening cutoff) and 7.8 min (18 k-points, 883 bands, 100 eV screening cutoff) on 16 vCPUs.", "G₀W₀@PBE quasiparticle energies with their ground state (12 atoms, 4 k-points, 3,597 bands, 260 eV screening cutoff): 19 min on 60 vCPUs (AMD EPYC).", "r²SCAN+rVV10 single point with band energies (12 atoms, 32 k-points, bands at 10 k-points): 8 s on 4 vCPUs (AMD EPYC).", "r²SCAN single point (12 atoms, 32 k-points): 10 s on 4 vCPUs (AMD EPYC).", "r²SCAN single point (12 atoms, 120 k-points): 6 s on 16 vCPUs (AMD EPYC).", "r²SCAN single point with band energies, 3 runs (12 atoms, 32 k-points): from 4 s (bands at 31 k-points) to 10 s (bands at 132 k-points) on 16 vCPUs, summing to 19 s.", "r²SCAN single point with band energies (12 atoms, 32 k-points, bands at 4 k-points): 8 s on 4 vCPUs (AMD EPYC).", "r²SCAN+SOC single point with band energies (12 atoms, 32 k-points, with a search for the band edges over many further k-points): 10 s on 16 vCPUs (AMD EPYC).", "Together these used 23 vCPU-hours."]}}